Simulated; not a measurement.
{"formula": "Pt5In", "space_group": "C2/m", "property": "electric field gradients and quadrupole couplings", "method": {"name": "r²SCAN", "program": "dft", "known_error": "These runs use's own PAW data, which differ from the ground state's."}, "notes": ["The gradients are for atoms at rest. Vzz is the tensor's principal value of largest size. A coupling is the size of eQVzz/h, for the isotope's tabulated quadrupole moment Q (Stone, IAEA, INDC(NDS)-0833, 2021). A site's number counts its element's sites in the structure's order.", "Spin–orbit coupling is left out, which can move the gradients at and beside Pt and In. In our tests it moved some heavy elements' by next to nothing, and Bi's in Bi₂Se₃ by over half."], "caution": "Some of these results are doubtful; see the notes after them.", "values": {"sites": {"Pt1": {"Vzz_1e21_V_per_m2": 6.49, "asymmetry": 0.59, "Vzz_axis": "towards a neighbouring In"}, "Pt2": {"Vzz_1e21_V_per_m2": -2.76, "asymmetry": 0.92, "Vzz_axis": "at 48° to its shortest bond (to Pt)"}, "Pt3": {"Vzz_1e21_V_per_m2": -0.64, "asymmetry": 0.59, "Vzz_axis": "at 33° to its shortest bond (to Pt)"}, "In": {"Vzz_1e21_V_per_m2": 1.6, "asymmetry": 0.81, "isotope": "115In", "quadrupole_coupling_size_MHz": 29.9, "highest_NQR_line_MHz": 4.7}}}, "structure": {"cell": {"a": 4.882, "b": 8.539, "c": 4.854, "beta": 109.28}, "sites": [["Pt", "2a", 0, 0, 0], ["Pt", "4g", 0, 0.3302, 0], ["Pt", "4h", 0, 0.1649, 0.5], ["In", "2d", 0, 0.5, 0.5]], "relaxed_in": "r²SCAN", "starting_structure": "a calculated one from the Alexandria database"}, "ground_state": {"method": "r²SCAN", "program": "dft", "energy_above_hull_meV_per_atom": 25, "magnetic_order": "none"}, "notes_on_the_results": {"notes": ["At Pt2, a coarser mesh of k-points changes the gradient by 11%.", "At Pt3, a coarser mesh of k-points changes the gradient by 22%.", "By Löwdin's projections in the DFT code, Pt1's d orbitals hold 8.99 electrons, and dxy + dx²−y² − (dxz + dyz)/2 − dz² is −0.04, with z along the axis of Vzz; Pt2's d orbitals hold 9.01 electrons, and dxy + dx²−y² − (dxz + dyz)/2 − dz² is +0.04, with z along the axis of Vzz; Pt3's d orbitals hold 9.07 electrons, and dxy + dx²−y² − (dxz + dyz)/2 − dz² is +0.07, with z along the axis of Vzz. These counts move charge from anions to cations, so they compare only between sites with like neighbours, and to about 0.03 electron. A positive imbalance makes Vzz more positive, but uneven p orbitals, which aren't counted, often outweigh it.", "The gradient at Pt1, Pt2 and Pt3 is what is left of large parts that cancel.", "At In, a coarser mesh of k-points may change the gradient by up to a quarter, or by 0.04 × 10²¹ V/m² where it is small.", "We haven't compared a gradient at Pt1, Pt2 and Pt3 with measurement, so the known error doesn't cover it.", "Where the asymmetry is near 1, Vzz's sign and axis say little.", "The remaining notes are on the crystal's structure and ground state.", "Another structure of this formula, one from Alexandria in space group Cmmm, lies 21 meV per atom below the crystal."]}, "run_times": {"this_property": ["r²SCAN single point with electric field gradients (6 atoms, 4,500 k-points): 38 s on 16 vCPUs (Intel Xeon).", "r²SCAN single point with electric field gradients on a coarser k-mesh as a check (6 atoms, 13×13×13 k-mesh): 74 s on 4 vCPUs (Intel Xeon).", "r²SCAN single point (6 atoms, 10×10×10 k-mesh): 82 s on 4 vCPUs (Intel Xeon).", "Together these used 21 vCPU-minutes."]}}